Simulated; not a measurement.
{"formula": "C10H7N3", "space_group": "P-1", "property": "refractive index and optical absorption", "method": {"name": "r²SCAN+rVV10 by independent particles, moved to HSE06's gap, without excitons, local fields, phonons or spin–orbit coupling", "program": "dft", "known_error": "In our tests on three crystals of molecules or rare-gas atoms the refractive index was 6 to 9% too high, partly because their relaxed cells are denser than the measured ones."}, "notes": ["Local fields, which are strong in a molecule or a molecular ion, would lower the index most along its bonds, and can halve the birefringence.", "The onsets rest on HSE06's gap, which is too narrow in such crystals, and leave out excitons, which lower a real edge and so take back much of that error, or reverse it. In our two tests, that gap lay 0.3 and 0.4 eV above the measured edge of absorption.", "Coordinates of k are in the reciprocal axes of the conventional cell.", "The remaining notes are on the crystal's structure and ground state.", "In a crystal of molecules, the gap in r²SCAN+rVV10 was typically 35 to 45% narrower than by G₀W₀ in our tests."], "structure": {"cell": {"a": 6.698, "b": 7.092, "c": 9.845, "alpha": 70.93, "beta": 71.3, "gamma": 64.24}, "sites": [["C", "2i", 0.0263, 0.2217, 0.3638], ["C", "2i", 0.0705, 0.2299, 0.0711], ["C", "2i", 0.1255, 0.7893, 0.8246], ["C", "2i", 0.1462, 0.7936, 0.6803], ["C", "2i", 0.2192, 0.2389, 0.2645], ["C", "2i", 0.2452, 0.2446, 0.1157], ["C", "2i", 0.2764, 0.254, 0.8375], ["C", "2i", 0.3006, 0.2563, 0.6872], ["C", "2i", 0.3466, 0.6977, 0.2329], ["C", "2i", 0.4524, 0.273, 0.8791], ["H", "2i", 0.0073, 0.2205, 0.4775], ["H", "2i", 0.2554, 0.7975, 0.8634], ["H", "2i", 0.2286, 0.6935, 0.1805], ["H", "2i", 0.2954, 0.8092, 0.5991], ["H", "2i", 0.2607, 0.8283, 0.2915], ["H", "2i", 0.3513, 0.2492, 0.2992], ["H", "2i", 0.3985, 0.5494, 0.3159], ["N", "2i", 0.0911, 0.2334, 0.9293], ["N", "2i", 0.3264, 0.258, 0.565], ["N", "2i", 0.4346, 0.2652, 0.0175]], "relaxed_in": "r²SCAN+rVV10", "starting_structure": "a measured one from the Crystallography Open Database"}, "values": {"refractive_index_at_long_wavelengths": 1.9, "electronic_permittivity": 3.63, "refractive_index_at_589_nm": 2.0, "refractive_index_at_589_nm_by_polarisation": {"nearly perpendicular to the ac plane": 1.54, "at 9° from a": 1.91, "at 27° from c": 2.43}, "birefringence_at_long_wavelengths": 0.742, "birefringence_at_589_nm": 0.887, "abbe_number": 12, "onset_of_direct_absorption_at_1_per_μm_eV": 3.65, "onset_above_band_gap_eV": 0.18, "onset_of_direct_absorption_at_10_per_μm_eV": 3.89, "direct_absorption_at_589_nm_per_μm": 0, "efficiency_of_an_ideal_solar_cell_0.5_μm_thick_by_direct_absorption_percent": 1.0}, "ground_state": {"method": "r²SCAN+rVV10", "program": "dft", "energy_above_hull_meV_per_atom": 245, "magnetic_order": "none"}, "notes_on_the_results": {"notes": ["Every transition is moved up by 0.87 eV, which makes the least direct gap 3.48 eV, as in HSE06. That is also its band gap, to within 0.02 eV.", "The transition across r²SCAN+rVV10's least direct gap, at a point near k = (0.52, 0.29, −0.19), is weak: its Kane energy 2|p|²/m is 0.02 eV, as a mean over polarisations. The first transition at that point whose mean Kane energy is 1 eV or more lies 0.64 eV higher.", "Some polarisation reaches 1 per μm at 3.51 eV, and at 3.70 eV all of them do, a spread of 0.19 eV. The first polarisation lies at 23° from b and the last at 21° from a, 59° apart. In between, the strongest absorption falls back to 1.5 per μm, at 3.63 eV.", "Up to 10 eV, the mean ε₂, smoothed by 0.1 eV, has 6 peaks, of which the lowest in energy and the most prominent are 7.0 at 4.4 eV, 4.7 at 5.4 eV, 1.5 at 7.4 eV and 2.4 at 9.3 eV.", "The remaining notes are on the crystal's structure and ground state.", "Its volume ends 8% smaller than in the measured structure from which it began. The calculation leaves out thermal and zero-point expansion."]}, "run_times": {"this_property": ["HSE06 single point with band energies (40 atoms, 36 k-points, bands at 9 k-points): 22 s on 32 vCPUs (Intel Xeon).", "r²SCAN+rVV10 single point with independent-particle optics (40 atoms, 60 k-points, 158 bands, k·p interpolation between the k-points): 33 s on 16 vCPUs (AMD EPYC).", "r²SCAN+rVV10 single point with independent-particle optics (40 atoms, 60 k-points, 1 k-point for the optics, 56 empty bands): 27 s on 16 vCPUs (Intel Xeon).", "Together these used 28 vCPU-minutes."]}}